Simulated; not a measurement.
{"property": "adsorption energy", "adsorbate": "COS", "adsorbate_name": "carbonyl sulfide", "adsorbate_formula": "COS", "surface": "bare Ir(111)", "series": ["Adsorption of COS on the close-packed faces of bare metals, changing the metal"], "definition": "The energy of the slab with one adsorbate, less those of the relaxed clean slab and the free adsorbate, so that a negative one means binding. It has no zero-point, thermal or spin–orbit term.", "method": "Plane-wave PAW DFT, with a dipole correction and Gaussian smearing of 0.2 eV, extrapolated to none. r²SCAN+rVV10 relaxed the slabs at a cutoff of 570 eV with a shifted 2×2 mesh, and their energies are single points with a shifted 3×3 mesh. rev-vdW-DF2 and vdW-DF2 each relaxed the lowest structure and its references again, with no search of its own (so a looser form may be lower in it) and with the slab scaled to its own lattice, at 510 eV (570 for vdW-DF2). The free adsorbate is in a box, at Γ with 0.01 eV of smearing. The DFT code's cutoffs are the middle of a smooth edge, and its single points have its search for lower electronic states. The slab's runs have no spin.", "slab": "The slab was cut from the bulk crystal, with 4 atomic layers. The lowest 2 are held at the bulk's places. Its cell has 64 Ir, and one adsorbate on one side, which is 0.98 per nm².", "search": "The learned potential PET-MAD with D3 and another learned potential proposed poses from 208 starts and 24 further moves. DFT took a few steps in 12 trials, and went on to relax 3. The search was for the whole molecule, and didn't look for its reactions, whose products may lie much lower. Starts were put in contact, so a barrier may lie between the gas and a structure here.", "known_errors": "Against 16 measured energies of NH₃ and small organic molecules on Cu, Ag, Au and Pt, r²SCAN+rVV10 failed our check. It missed them by 0.22 eV on average (31% of their mean), always binding too strongly, and changes between like cases by 0.22 eV (42%). The other methods' errors in the energies were 11% in rev-vdW-DF2, 34% in vdW-DF2 and 55% in RPBE (4 cases). Against the RPA on its own structures, on Cu, Ru, Mo and TiN, r²SCAN+rVV10 bound molecules more strongly by 0.42 eV on average (44%, in 38 cases), and atoms and radicals by 0.45 eV (12%, in 17). rev-vdW-DF2 did so by 21% and 13%. In 70 random cases, two searches that were at least as thorough as this one differed by over 0.05 eV in five (by up to 1.2 eV, or about 50%), and in a sixth only one of them found a minimum with the molecule whole. So a lower structure is missed in a few per cent or more. In 25 cases, 1.3 to 2 times the area moved the energy by 0.02 eV on average (1%), and 0.19 at most. On ten metallic faces two more held layers moved CO's and O's energies by 0.06 eV on average (2%), and by 0.13 at most. ", "adsorption_energy_eV": {"vdW-DF2": null}, "why_null": {"vdW-DF2": "It didn't keep this form in that functional. It is split into CO (bonded to the surface's Ir) and S (bonded to the surface's Ir). Within the adsorbate 1 S–C bond opened."}, "lower_product_from_another_start": {"about": "So in r²SCAN+rVV10 the whole adsorbate is at best metastable. The barrier to this wasn't calculated and may be high, and other products may lie lower.", "binding": "It is split into CO (bonded to the surface's Ir) and S (bonded to the surface's Ir). Within the adsorbate 1 S–C bond opened.", "energy_from_the_same_zero_eV": {"r²SCAN+rVV10": -4.16, "rev-vdW-DF2": -3.74, "vdW-DF2": -2.94}}, "log10_of_the_desorption_rate_per_s": {"about": "Only an estimate, which takes the binding energy for the barrier. Its prefactor of 1e16 per second is assumed, and could be off by two or three powers of ten. Each 0.1 eV of error in the energy is about another, and r²SCAN+rVV10 mostly binds too strongly, so the true rate is probably higher, and may lie outside the range. A reaction may come first.", "150 °C": {"r²SCAN+rVV10": 6, "range_over_the_functionals": [6, 9]}, "300 °C": {"r²SCAN+rVV10": 9, "range_over_the_functionals": [9, 11]}}, "in_r²SCAN+rVV10": {"geometry": {"about": "A bond here is a distance within 0.4 Å of the sum of two covalent radii, or 0.3 Å with H.", "binding": "Its C is bonded to 1 Ir of the surface; its O is bonded to 1 Ir of the surface.", "bonds_to_the_surface": {"adsorbate C (which had bonds to 1 O and 1 S) to surface Ir": {"ang": [1.99], "bond_index_ICOBI": [0.65]}, "adsorbate O (which had bonds to 1 C) to surface Ir": {"ang": [2.26], "bond_index_ICOBI": [0.22]}}, "height_of_its_lowest_C_over_the_outermost_Ir_ang": 1.95, "its_most_changed_bonds_free_and_adsorbed_ang": {"S–C": [[1.557, 1.67]], "C–O": [[1.158, 1.223]]}, "angles_free_and_adsorbed_deg": {"at its bonded C": [[180.0], [144.8]]}, "largest_move_in_the_slab_but_for_H_ang": {"Ir": 0.23}, "shortest_distance_to_its_periodic_images_ang": 8.12}, "parts_of_the_energy_eV": {"straining_the_slab": 0.38, "straining_the_adsorbate": 1.13, "joining_the_two_in_those_shapes": -2.31}, "rVV10's_term_within_the_whole_eV": -0.36, "bader_charges_e": {"net_on_the_adsorbate's_atoms": -0.33, "at_its_closest_bonds_before_and_after": {"adsorbate C (which had bonds to 1 O and 1 S)": [0.57, 0.57], "adsorbate O (which had bonds to 1 C)": [-1.13, -1.12], "surface Ir": [-0.07, 0.08]}}, "dipole_of_the_free_adsorbate_debye": 0.8, "work_function_clean_and_covered_eV": [5.63, 5.4], "d_band_centre_of_the_clean_site_from_the_fermi_level_eV": {"Ir": -2.32}, "vibrations": {"about": "Harmonic and unscaled. The slab is fixed. Modes against the surface are rough, and those under 100 cm⁻¹ aren't listed.", "free_per_cm": [2116, 891, 528, 527], "adsorbed_per_cm": [1611, 726, 587, 420, 307, 236, 129, 108], "change_of_zero_point_energy_on_adsorption_eV": 0.01}, "other_relaxed_structures": [{"binding": "Its S is bonded to 1 Ir of the surface.", "closest_bonds": ["adsorbate S (which had bonds to 1 C) to surface Ir, 2.39 Å"], "energy_from_the_same_zero_eV": -0.69}], "structure": {"about": "In Å, from the slab's nearest atom, with z along the outward normal.", "cell_ang": [[10.844, 0.0, 0.0], [-5.422, 9.391, 0.0], [0.0, 0.0, 24.0]], "adsorbate": ["O -1.10 -1.87 1.99", "C -0.50 -0.84 1.73", "S 0.28 0.48 2.38"], "nearest_atoms_of_the_slab": ["Ir 0.00 0.00 0.00", "Ir -1.37 -2.39 -0.20", "Ir -2.76 0.03 -0.25", "Ir 1.41 -2.38 -0.24", "Ir 1.37 2.36 -0.24", "Ir -1.37 2.38 -0.23", "Ir 2.75 -0.01 -0.24", "Ir -4.08 -2.35 -0.23", "Ir 0.01 -4.71 -0.24", "Ir -2.71 -4.71 -0.24"]}}, "as_the_other_functionals_relaxed_it": {"rev-vdW-DF2": {"lattice_longer_by_percent": 0.6, "bond_from_its_C_to_Ir_ang": 2.0}}, "orbital_levels_from_the_vacuum_eV": {"about": "An empty level within 1.2 eV of the vacuum is left out.", "r²SCAN+rVV10": {"free_adsorbate": {"highest_filled": -7.72, "lowest_empty": -1.66}}}, "runs_below": "They are those on the slab with its adsorbate, and any that ran out of memory. The references' had like inputs, and are left out with their warnings. The first steps were stopped after six on purpose, which the DFT code can call a failure.", "run_times": ["relaxations with a learned potential, and not DFT (67 atoms): 25 s on one shared H100.", "search for poses with the learned potential PET-MAD-S 1.6.0 and D3 (67 atoms): 782 s on 16 vCPUs (AMD EPYC).", "r²SCAN+rVV10 first steps from several poses in the DFT code, 4 runs (67 atoms): 624 to 1,228 s each on 8 vCPUs (AMD EPYC, Intel Xeon).", "r²SCAN+rVV10 relaxation, 2 runs (67 atoms): 136 to 353 s each on 8 vCPUs (AMD EPYC).", "r²SCAN+rVV10 forces at displaced structures, for vibrations, in the DFT code (67 atoms): 1,745 s on 8 vCPUs (Intel Xeon).", "r²SCAN+rVV10 single point, 3 runs (67 atoms): 553 to 948 s each on 8 vCPUs (AMD EPYC, Intel Xeon).", "rev-vdW-DF2 relaxation, 2 runs (67 atoms): 102 to 130 s each on 8 vCPUs (AMD EPYC).", "rev-vdW-DF2 single point, 2 runs (67 atoms): 155 to 638 s each on 8 vCPUs (Intel Xeon).", "vdW-DF2 relaxation, 2 runs (67 atoms): 194 to 561 s each on 8 vCPUs (AMD EPYC).", "vdW-DF2 single point, 2 runs (67 atoms): 106 to 173 s each on 8 vCPUs (AMD EPYC, Intel Xeon)."]}